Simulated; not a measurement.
{"formula": "SrP3", "space_group": "C2/m", "property": "point defect", "of": {"defect": "As on P's site", "site": ["P", "8j", 0.1513, 0.2476, 0.987]}, "method": {"name": "HSE06 supercell at one k-point, with the atoms held where r²SCAN left them after a search in PBEsol, and corrected for its size", "program": "VASP 6.6.1, with our DFT code for the band gap and the permittivities, and pydefect 0.10.1 for the correction"}, "notes": ["An electron that might trap itself beside it wasn't sought. Only the nearest neighbours are listed, so longer bonds may be left out."], "values": {"host_band_gap_eV": 0.97, "stable_charges": [0], "transition_levels": []}, "structure": {"cell": {"a": 11.533, "b": 7.442, "c": 8.612, "beta": 103.82}, "sites": [["Sr", "4i", 0.0423, 0, 0.2401], ["Sr", "4i", 0.2933, 0, 0.7234], ["P", "4i", 0.3275, 0, 0.3396], ["P", "4i", 0.4154, 0, 0.1338], ["P", "8j", 0.0976, 0.263, 0.5235], ["P", "8j", 0.1513, 0.2476, 0.987]], "relaxed_in": "r²SCAN", "starting_structure": "a calculated one from the Materials Project"}, "ground_state": {"method": "r²SCAN", "program": "our DFT code", "energy_above_hull_meV_per_atom": 0, "magnetic_order": "none"}, "notes_on_the_results": {"notes": ["Charges from +2 to −2 were calculated, in a supercell of 48 atoms whose images lie 9.9 Å apart. There, at one mean-value k-point, away from Γ, VASP relaxed 17 defect structures with PBEsol, and then, with r²SCAN, the best at each charge that the defect held. A relaxation stops, often at its first step in the second functional, once it is predicted to gain under 4 meV more in the first or 8 meV in the second, and that gain is counted. One that runs out of steps may have up to 50 meV left. The size correction (after Kumagai and Oba) uses a static permittivity of 12.3 to 17.6 by axis. Of three sites it is on the one that is lowest at a charge of 0, by 0.12 and 0.19 eV in PBEsol. Its other charges were started only there, and on another site its levels may differ. Of the four sites that P has, only three were calculated.", "VASP then ran HSE06 on two of the defect's structures and on the perfect cell, with the atoms held. Those are the states that were stable in r²SCAN or might become so, and the hybrid hasn't tested any other charge. The valence-band top is the perfect cell's highest level, moved by r²SCAN's step from its k-point to the true top, and the gap of 1.0 eV is HSE06's by our DFT code.", "The defect is neutral at every Fermi level, with no level found in the gap. No positive state was found to be stable in the gap (though the crossing (+1/0) lies only 0.02 eV inside the valence band). No negative state was found to be stable in the gap.", "Counting from the valence-band top, the study from r²SCAN's energies, in the same gap, has no level in the gap.", "At a charge of 0, it has 2 P at 2.32 to 2.35 Å, where P had 2 P at 2.20 to 2.23 Å.", "The remaining notes are on the crystal's structure and ground state.", "At its size, the gap in r²SCAN is typically 20 to 40% too narrow, by our tests, and can be under half the real one."], "on_the_method": {"known_error": "This sort of defect wasn't checked systematically, but donors' levels deeper than 0.1 eV were 0.3 eV from measured ones on average, and anion vacancies' 0.5 eV."}}, "run_times": {"this_property": ["Our DFT code, r²SCAN single point (16 atoms, 30 k-points): 11 s on 4 vCPUs (AMD EPYC).", "Our DFT code, HSE06 single point with band energies (16 atoms, 48 k-points, bands at 3 k-points): 2.3 min on 16 vCPUs (Intel Xeon).", "Our DFT code, r²SCAN single point with band energies (16 atoms, 75 k-points, bands at 4 k-points): 8 s on 4 vCPUs (AMD EPYC).", "Our DFT code, r²SCAN DFPT Γ-point phonons, permittivity and Born charges with their ground state (16 atoms, 128 k-points, further k-points of its own for the field's response): 3.6 min on 16 vCPUs (AMD EPYC).", "pydefect, finite-size charge corrections, 15 runs: 2 to 5 s each on 4 vCPUs (AMD EPYC), summing to 39 s.", "Its runs, timed or not, include those on the perfect crystal, and the semilocal search for the defect's structures."]}}